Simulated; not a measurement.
{"material": "amorphous SiO₂/largely crystalline HfO₂ with an oxide layer of 75% Li and 25% Eu", "family": "dipole layers between amorphous silica and largely crystalline hafnia", "design": {"dopant": "Li", "codopant": "Eu", "share": 25}, "added_cations_1e14_per_cm2": {"Eu": 1.81, "Li": 5.44}, "method": "Learned potentials made this structure. NEP89 quenched the two films, and PET-MAD relaxed them, and then, with every mass set to 25 u, melted the middle of the stack at 5000 K, held it at 3200 K for 4.5 ps, cooled it to 1400 K in 9 ps and then to 100 K, and relaxed it. r²SCAN in VASP at 420 eV (PAW, Γ point, dipole correction) then relaxed it for up to 12 steps, towards 0.12 eV/Å. Atoms tagged 0 stayed where the potentials put them, and those tagged 2 moved as one body. A threshold shift is the vacuum step of a blank, which is the same stack with a layer of HfO₂, less this stack's. The learned potential is poor for open 4f shells, so it melted Y in place of Eu, and only the DFT relaxation tells the two apart. There Eu is trivalent, with its 4f electrons held in the core, so their levels are left out of the gap. Our DFT code has no PAW file of Eu, Gd or Yb with 4f in the core, so VASP calculated these cells. The undoped ones are our DFT code's.", "check_against_measurements": "This method missed its check: for six elements, differences between mean shifts were 0.32 V off, where 0.25 was allowed and predicting no change gives 0.44. That supports a large change's direction, and not its size. The other quantities are unchecked. No measured shift was compared for Eu. No measured shift was compared for Li.", "limits": "There is no silicon channel, gate metal or fixed charge, and the layer was put at the interface by hand. The potentials have no explicit long-range electrostatics. PET-MAD's energies favour large dipoles more than r²SCAN's do, so it probably exaggerates differences between layers. The slab's free faces can set its gap. The melt's height is fixed by an assumed volume for each oxide, which the added thickness mostly repeats.", "note": "This is one small glass. Its step scatters from glass to glass by 0.6 to 1.2 V, depending on the layer, so only the mean of many is a prediction. A state's shares are of its weight inside VASP's PAW spheres, and another division would give other shares.", "zero_of_the_shifts": "The blank only adds HfO₂ to HfO₂, which should shift nothing, yet its vacuum step lies 0.26 ± 0.05 V from that of the stack with no layer, for an unknown cause. So the zero of these shifts is unsure by about that much, and those from the blank were mostly more negative than the measured ones.", "threshold_shift_of_all_cells_V": {"mean": -0.708, "standard_error": 0.075, "cells": 128, "mean_from_the_stack_with_no_layer": -0.443}, "r2SCAN": {"vacuum_step_hafnia_less_silica_eV": -1.105, "slab_gap_eV": 4.435, "highest_filled_state_shares": {"Si": 0.01, "O": 0.94, "Hf": 0.02, "Li": 0.0, "Eu": 0.03}, "lowest_empty_state_shares": {"Si": 0.0, "O": 0.15, "Hf": 0.85, "Li": 0.0, "Eu": 0.0}, "threshold_shift_V": -0.87, "largest_force_left_eV_per_angstrom": 0.205, "dopants": {"Eu": {"effective_coordination_number": 5.13, "oxygen_bond_angstrom": 2.34, "share_of_its_oxygens_on_Si": 0.67, "share_of_its_oxygens_on_Hf": 0.58}, "Li": {"effective_coordination_number": 3.38, "oxygen_bond_angstrom": 2.002, "share_of_its_oxygens_on_Si": 0.88, "share_of_its_oxygens_on_Hf": 0.5}}, "Si_O_Si_bridges": 38, "oxygens_on_one_Si": 20, "O_O_bonds": 0}, "structure_from_the_learned_potentials": {"cell_angstrom": [10.5, 10.5, 28.0], "elements": "Si Si O O O Si O Si Si O O Si O O Si O O O O O O Si O O Si Si Si Si O O O Si O O O O Si O Si O O O O O Si O O O Si O O Si O Si O O Si O O O Si O Si O O O O O Si O Si O O O O Hf O Hf O Hf O O Hf O Hf Hf O O Hf O O O Hf O Hf O Hf O O O Hf O Hf O Hf Hf O Hf O O O O O O O O O O O O Hf O O O O Hf Hf O O Hf O O O Hf Hf Hf O Hf O O Hf O O O Li Li O O O Li O Li Li Eu O Eu O Li", "tags": "01101100010001111011011010111101100111011111110010010011101000001100010021211111222212222112121221111122111221211121212122121212122221222111221111111111111111", "positions_angstrom": [[5.265, 9.789, 6.307], [7.518, 5.776, 9.301], [0.585, 6.202, 14.421], [4.364, 3.748, 6.712], [8.525, 5.304, 10.468], [0.794, 4.785, 15.177], [2.082, 4.79, 7.362], [4.171, 7.804, 8.32], [0.012, 1.104, 7.034], [2.952, 10.13, 12.706], [4.382, 6.175, 8.04], [0.307, 8.926, 6.042], [2.952, 1.602, 7.517], [6.674, 2.687, 10.902], [8.06, 9.353, 10.993], [7.94, 0.416, 10.592], [5.068, 1.319, 16.676], [5.263, 8.869, 7.684], [9.184, 2.695, 10.227], [8.796, 9.378, 12.443], [6.665, 4.502, 8.833], [5.513, 7.597, 10.847], [1.822, 2.954, 9.263], [0.81, 10.486, 6.146], [10.287, 9.885, 12.924], [8.231, 9.89, 6.279], [0.522, 7.846, 14.667], [5.714, 0.928, 15.166], [2.842, 4.863, 12.333], [0.566, 0.163, 11.703], [0.596, 0.721, 8.532], [7.305, 5.808, 15.656], [7.754, 5.063, 14.366], [3.448, 6.298, 5.671], [4.139, 8.991, 5.381], [6.534, 8.764, 11.381], [2.152, 0.586, 11.721], [6.845, 4.68, 16.823], [2.056, 1.378, 8.85], [4.977, 6.585, 12.013], [8.926, 8.436, 9.914], [10.295, 0.315, 14.235], [6.44, 6.806, 9.834], [4.992, 4.145, 13.31], [9.738, 4.224, 10.314], [2.303, 2.142, 12.293], [1.498, 8.148, 5.251], [10.365, 4.466, 8.839], [8.107, 1.937, 11.196], [6.758, 9.815, 5.621], [2.825, 8.132, 7.462], [5.841, 3.447, 9.761], [8.307, 6.558, 8.132], [2.994, 7.885, 5.854], [4.229, 8.057, 9.929], [2.665, 0.636, 10.144], [4.422, 5.026, 12.045], [8.932, 0.849, 6.671], [0.568, 8.45, 13.152], [9.318, 9.075, 5.353], [3.603, 5.219, 6.932], [0.397, 2.699, 6.923], [4.455, 2.186, 7.318], [5.073, 0.924, 6.481], [4.719, 4.298, 10.594], [0.261, 4.427, 11.507], [5.297, 2.321, 8.717], [10.45, 8.149, 7.461], [1.056, 3.74, 8.032], [5.541, 9.792, 15.065], [9.045, 8.014, 8.29], [8.076, 9.159, 7.712], [2.225, 5.548, 22.689], [7.102, 1.674, 15.004], [9.221, 5.548, 22.686], [9.333, 8.355, 17.32], [9.621, 8.302, 15.304], [2.189, 8.215, 17.503], [2.458, 1.904, 15.413], [7.625, 5.754, 18.621], [9.214, 2.738, 22.745], [2.22, 0.297, 22.695], [0.472, 1.589, 22.323], [0.476, 0.336, 20.74], [2.089, 3.068, 17.073], [9.227, 9.427, 21.226], [9.226, 0.299, 22.697], [0.471, 3.062, 20.937], [3.973, 6.838, 22.321], [8.502, 2.22, 12.716], [3.804, 6.912, 16.933], [5.722, 7.987, 22.748], [5.978, 2.989, 17.595], [5.718, 0.297, 22.682], [3.274, 3.026, 13.806], [7.48, 0.33, 20.739], [2.224, 4.175, 21.218], [5.801, 4.391, 19.129], [2.126, 4.33, 18.974], [0.239, 1.942, 17.241], [7.343, 0.306, 18.62], [3.818, 9.512, 17.03], [9.218, 4.173, 21.22], [7.459, 5.584, 20.739], [0.431, 5.696, 18.645], [4.087, 0.406, 18.599], [7.764, 1.907, 17.559], [5.716, 4.177, 21.222], [2.225, 2.74, 22.746], [0.513, 7.103, 17.198], [2.223, 7.99, 22.747], [1.938, 8.367, 15.334], [5.659, 1.638, 19.091], [7.428, 9.277, 17.173], [7.477, 8.308, 20.936], [5.646, 9.554, 18.99], [5.718, 5.545, 22.7], [9.236, 10.033, 18.988], [3.961, 0.328, 20.734], [0.662, 4.62, 16.809], [5.723, 9.419, 21.218], [5.715, 2.738, 22.746], [2.294, 6.827, 18.968], [3.974, 8.304, 20.928], [8.304, 6.546, 16.76], [3.968, 1.588, 22.315], [3.984, 5.612, 18.565], [3.97, 3.052, 20.921], [2.426, 4.463, 15.077], [7.472, 6.837, 22.323], [0.476, 8.308, 20.926], [0.477, 5.585, 20.734], [7.465, 3.058, 20.927], [0.636, 0.526, 18.582], [0.476, 6.841, 22.317], [2.224, 9.426, 21.22], [3.977, 5.581, 20.737], [5.554, 8.286, 17.001], [4.055, 3.983, 17.212], [0.561, 9.615, 17.242], [7.468, 1.591, 22.317], [9.228, 7.988, 22.749], [2.488, 1.625, 18.432], [9.224, 4.501, 19.067], [1.15, 5.826, 12.406], [7.01, 3.506, 13.544], [5.84, 6.877, 18.436], [6.175, 7.032, 15.462], [4.616, 1.512, 14.1], [3.981, 5.686, 15.494], [10.453, 3.576, 14.561], [1.948, 3.668, 11.12], [6.81, 8.541, 14.186], [3.066, 10.285, 14.812], [9.177, 7.112, 18.981], [9.28, 1.859, 15.349], [2.289, 9.663, 19.103], [10.001, 3.325, 12.807]]}, "structure_after_r2SCAN": {"cell_angstrom": [10.5, 10.5, 28.0], "elements": "Si Si O O O Si O Si Si O O Si O O Si O O O O O O Si O O Si Si Si Si O O O Si O O O O Si O Si O O O O O Si O O O Si O O Si O Si O O Si O O O Si O Si O O O O O Si O Si O O O O Hf O Hf O Hf O O Hf O Hf Hf O O Hf O O O Hf O Hf O Hf O O O Hf O Hf O Hf Hf O Hf O O O O O O O O O O O O Hf O O O O Hf Hf O O Hf O O O Hf Hf Hf O Hf O O Hf O O O Li Li O O O Li O Li Li Eu O Eu O Li", "tags": "01101100010001111011011010111101100111011111110010010011101000001100010021211111222212222112121221111122111221211121212122121212122221222111221111111111111111", "positions_angstrom": [[5.265, 9.789, 6.307], [7.527, 5.766, 9.298], [0.975, 5.886, 14.302], [4.364, 3.748, 6.712], [8.516, 5.254, 10.466], [1.205, 4.474, 15.068], [2.082, 4.79, 7.362], [4.171, 7.804, 8.32], [0.012, 1.104, 7.034], [3.195, 9.903, 12.498], [4.382, 6.175, 8.04], [0.307, 8.926, 6.042], [2.952, 1.602, 7.517], [6.782, 2.591, 10.853], [8.129, 9.25, 11.024], [8.084, 0.326, 10.696], [5.304, 0.919, 16.4], [5.263, 8.869, 7.684], [9.271, 2.649, 10.242], [8.942, 9.093, 12.44], [6.665, 4.502, 8.833], [5.525, 7.581, 10.856], [1.815, 2.944, 9.277], [0.81, 10.486, 6.146], [10.486, 9.564, 12.842], [8.231, 9.89, 6.279], [0.939, 7.524, 14.515], [6.036, 0.84, 14.881], [2.934, 4.655, 12.307], [0.727, -0.13, 11.626], [0.596, 0.721, 8.532], [7.841, 5.46, 15.459], [8.29, 4.759, 14.132], [3.448, 6.298, 5.671], [4.139, 8.991, 5.381], [6.592, 8.714, 11.392], [2.293, 0.373, 11.614], [7.351, 4.289, 16.574], [2.056, 1.378, 8.85], [4.959, 6.553, 12.001], [8.969, 8.386, 9.905], [10.446, -0.014, 14.149], [6.45, 6.793, 9.838], [5.132, 4.163, 13.36], [9.759, 4.202, 10.321], [2.428, 1.913, 12.195], [1.498, 8.148, 5.251], [10.365, 4.466, 8.839], [8.218, 1.871, 11.217], [6.758, 9.815, 5.621], [2.825, 8.132, 7.462], [5.918, 3.396, 9.762], [8.307, 6.558, 8.132], [2.994, 7.885, 5.854], [4.251, 8.058, 9.93], [2.731, 0.532, 10.032], [4.501, 4.964, 12.064], [8.932, 0.849, 6.671], [0.829, 8.143, 13.001], [9.318, 9.075, 5.353], [3.603, 5.219, 6.932], [0.397, 2.699, 6.923], [4.455, 2.186, 7.318], [5.073, 0.924, 6.481], [4.844, 4.236, 10.643], [0.245, 4.453, 11.533], [5.297, 2.321, 8.717], [10.45, 8.149, 7.461], [1.056, 3.74, 8.032], [6.145, 9.758, 14.597], [9.045, 8.014, 8.29], [8.076, 9.159, 7.712], [2.777, 5.046, 22.433], [7.172, 1.973, 15.086], [9.772, 5.046, 22.429], [9.865, 7.922, 17.181], [10.051, 7.959, 15.183], [2.745, 7.735, 17.264], [2.817, 1.548, 15.176], [8.163, 5.209, 18.397], [9.766, 2.236, 22.489], [2.771, -0.205, 22.439], [1.024, 1.087, 22.067], [1.028, -0.166, 20.483], [2.519, 2.641, 16.905], [9.779, 8.925, 20.969], [9.777, -0.203, 22.44], [1.023, 2.56, 20.68], [4.525, 6.336, 22.065], [8.565, 2.146, 12.755], [4.366, 6.418, 16.72], [6.274, 7.486, 22.492], [6.469, 2.506, 17.22], [6.27, -0.205, 22.425], [3.49, 2.76, 13.644], [8.032, -0.172, 20.483], [2.775, 3.673, 20.962], [6.378, 3.863, 18.858], [2.666, 3.841, 18.738], [0.744, 1.529, 17.099], [7.874, -0.173, 18.384], [4.42, 8.995, 16.784], [9.77, 3.671, 20.963], [8.01, 5.082, 20.483], [0.934, 5.284, 18.437], [4.611, -0.068, 18.324], [8.308, 1.377, 17.28], [6.268, 3.675, 20.966], [2.777, 2.238, 22.49], [1.039, 6.687, 16.984], [2.775, 7.488, 22.491], [2.403, 7.997, 15.095], [6.202, 1.131, 18.726], [7.94, 8.797, 16.988], [8.029, 7.806, 20.68], [6.171, 9.071, 18.772], [6.27, 5.044, 22.444], [9.778, 9.537, 18.75], [4.512, -0.174, 20.478], [1.028, 4.185, 16.679], [6.275, 8.917, 20.962], [6.267, 2.236, 22.49], [2.824, 6.333, 18.707], [4.526, 7.802, 20.672], [8.864, 6.099, 16.592], [4.52, 1.086, 22.059], [4.52, 5.095, 18.319], [4.522, 2.55, 20.664], [2.818, 4.126, 15.043], [8.024, 6.335, 22.067], [1.028, 7.806, 20.67], [1.029, 5.083, 20.478], [8.017, 2.556, 20.67], [1.184, 0.059, 18.352], [1.027, 6.339, 22.061], [2.776, 8.924, 20.964], [4.529, 5.079, 20.481], [6.103, 7.747, 16.934], [4.577, 3.52, 16.978], [1.125, 9.162, 17.03], [8.02, 1.089, 22.061], [9.78, 7.486, 22.492], [3.005, 1.13, 18.176], [9.751, 4.001, 18.843], [1.322, 5.746, 12.308], [7.082, 3.332, 13.518], [6.368, 6.364, 18.305], [6.746, 6.698, 15.294], [4.97, 1.416, 13.786], [4.565, 5.165, 15.219], [10.859, 3.322, 14.358], [1.843, 3.484, 11.227], [7.494, 8.483, 14.02], [3.599, 9.93, 14.6], [9.73, 6.608, 18.789], [9.59, 1.682, 15.185], [2.857, 9.162, 18.854], [9.58, 3.943, 13.065]]}, "run_times": ["melt and quench of 2 cells with the learned potential PET-MAD, 64 runs (158 atoms): 2,385 to 8,023 s each on 4 vCPUs (AMD EPYC, Intel Xeon).", "r²SCAN relaxation in VASP, 128 runs (158 atoms): 841 to 3,343 s each on 16 vCPUs (AMD EPYC, Intel Xeon).", "HSE06 single point in VASP, 4 runs (158 atoms): 1,158 to 1,667 s each on 16 vCPUs (AMD EPYC, Intel Xeon)."]}